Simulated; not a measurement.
{"formula": "ScFe2CP", "space_group": "Cmcm", "property": "relaxed structure and formation energy", "method": {"name": "r²SCAN", "program": "dft", "known_error": "On magnetic metals in our tests, it missed measured formation enthalpies by 0.08 eV per atom and volumes by 2% on average. Its competing phases and elements may have used any of our builds. Put on one zero, their energies agreed within 0.13 meV per atom in nine of ten, but about one magnetic run in fifty ended in another state."}, "notes": ["A learned potential took the relaxation's first steps, and DFT finished it. No distortion of lower symmetry was looked for, except any that an order of spins or orbitals brings, so the crystal may be unstable against one.", "The hull is built from a list of measured and predicted phases of these elements, in the same method. Most of those were relaxed by a learned potential and then loosely by DFT, which in a few left the potential's cell as it was.", "In our tests the cohesive energies of 22 transition metals missed by 0.4 eV per atom on average, and a compound carries its elements' errors in proportion.", "The states at the Fermi level are averaged over about 0.1 eV.", "Our list of phases has no other structure of this formula, so none was compared.", "r²SCAN puts the magnetic metals Cr, Fe and Co too low in energy beside many of their compounds, so one that has been made can seem unstable, most of all where that element is among its competing phases. In our tests, the formation energies of CoSb, Co₂P, Zr₂Co, HfCo₂, FeGe, FeSi and Cr₃Si lay about 0.1 to 0.2 eV per atom above measured ones, but those of Pt's alloys with Cr or Fe (CrPt₃, FePt, FePt₃ and Fe₃Pt) lay about as far below.", "r²SCAN can give a metal moments that are too large, or that the real one lacks, and can choose the wrong order."], "structure": {"cell": {"a": 3.389, "b": 10.692, "c": 6.67}, "sites": [["Sc", "4c", 0, 0.4654, 0.25], ["Fe", "8f", 0, 0.1642, 0.052], ["C", "4a", 0, 0, 0], ["P", "4c", 0, 0.738, 0.25]], "relaxed_in": "r²SCAN", "before_relaxation": {"source": "a calculated one from the Alexandria database", "space_group": "Cmcm", "cell": {"a": 3.502, "b": 10.297, "c": 6.522}, "sites": [["Sc", "4c", 0, 0.4567, 0.25], ["Fe", "8f", 0, 0.1662, 0.0554], ["C", "4a", 0, 0, 0], ["P", "4c", 0, 0.7326, 0.25]]}}, "values": {"formation_energy_eV_per_atom": -0.605, "energy_above_hull_meV_per_atom": 72, "cohesive_energy_eV_per_atom": 5.48, "band_gap_eV": 0.0, "states_at_fermi_level_per_eV_per_atom": 0.25, "unenhanced_sommerfeld_coefficient_mJ_per_K2_per_mol_of_atoms": 0.59, "density_g_per_cm3": 5.49, "volume_Å3_per_atom": 12.09, "magnetic_order": "antiferromagnetic", "kind_of_order_is_decided_in_this_method": true, "net_moment_μB_per_formula_unit": 0.0, "dimensions_of_bonding": 3, "is_polar": false, "nearest_neighbours_Å": {"Fe–C": 1.79, "Fe–P": 2.27, "Sc–C": 2.41}, "neighbours": {"Sc": "4 C at 2.41 Å, 3 P (1 at 2.92 and 2 at 2.96 Å), 8 Fe (4 at 2.97 and 4 at 3.02 Å) and 4 Sc (2 at 3.39 and 2 at 3.42 Å)", "Fe": "1 C at 1.79 Å, 3 P (1 at 2.27 and 2 at 2.29 Å), 3 Fe (2 at 2.59 and 1 at 2.64 Å) and 4 Sc (2 at 2.97 and 2 at 3.02 Å) [FeCP₃ tetrahedron, angles 96 to 117°]", "C": "2 Fe at 1.79 Å (180° apart) and 4 Sc at 2.41 Å", "P": "6 Fe (2 at 2.27 and 4 at 2.29 Å) and 3 Sc (1 at 2.92 and 2 at 2.96 Å)"}, "lowest_mixture_of_other_formulas": [{"formula": "ScP", "space_group": "Fm-3m", "share_of_atoms": 0.4, "formation_energy_eV_per_atom": -1.693, "structure_is_from": "the Materials Project"}, {"formula": "Fe", "share_of_atoms": 0.4}, {"formula": "C", "share_of_atoms": 0.2}], "energy_above_that_mixture_meV_per_atom": 72}, "notes_on_the_results": {"notes": ["Through its 4 C and 3 P, Sc shares faces with 2 Sc, edges with 2 Sc and 10 Fe, and corners with 8 Sc and 6 Fe. Through its 1 C and 3 P, Fe shares edges with 5 Sc and 3 Fe, and corners with 3 Sc and 10 Fe (Fe–P/C–Fe 96 to 180°).", "The formation energy is relative to hcp Sc (ferromagnetic in r²SCAN, unlike the real metal; the moments lower that metal by about 40 meV per Sc atom), ferromagnetic bcc Fe, graphite and black P (measured enthalpies usually start from red P or else from white P, which lies higher).", "It has no gap, as the valence and conduction bands overlap, by at least 0.26 eV."]}, "run_times": {"relaxation_and_ground_state": ["The learned potential PET-OMat, first guess at the structure, which DFT may not use (10 atoms): 10 s on 4 vCPUs (AMD EPYC).", "r²SCAN single point, 16 runs (10 atoms): from 9 s (300 k-points, light settings) to 34 s (300 k-points, spin-polarised, light settings) on 4 vCPUs (AMD EPYC), summing to 5.4 min.", "r²SCAN single point, 17 runs (spin-polarised): from 6 s (10 atoms, 240 k-points, light settings) to 36 s (20 atoms, 384 k-points) on 16 vCPUs (AMD EPYC), summing to 4.8 min.", "r²SCAN relaxation, 10 runs: from 10 s (10 atoms, 324 k-points, 6 steps) to 53 s (20 atoms, 162 k-points, spin-polarised, 10 steps) on 16 vCPUs (AMD EPYC), summing to 4.7 min.", "r²SCAN single point with band energies, 3 runs (20 atoms, 384 k-points, spin-polarised): from 36 s (bands at 47 k-points) to 61 s (bands at 192 k-points) on 16 vCPUs (AMD EPYC), summing to 2.3 min.", "Together these used 3.5 vCPU-hours."]}}